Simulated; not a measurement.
{"formula": "K2CdTe2", "space_group": "Ibam", "property": "orbital make-up of the electronic states", "method": {"name": "r²SCAN+rVV10, with Löwdin's projections of the states", "program": "our DFT code", "known_error": "In our tests on 61 crystals, our DFT code and VASP agreed within 0.05 eV on a centre and 1 point on a share nine times in ten, but another choice of orbitals often changes a share by 10 to 60% of itself, and typically moves a centre by 0.1 eV, or by 0.3 for an early metal's d and 0.7 for a metal's p."}, "notes": ["Our DFT code projects the states on free atoms' orbitals, made orthogonal by Löwdin's method, and our own script averages over energy, so counts and shares are approximate.", "A shell's centre is the mean energy of the middle 80% of its filled states, over all its element's atoms, and its marks are the means around their 10% and 90% points. Its count includes its share of the bonds, so a formally empty shell has one too.", "In our tests against measurement (in arXiv:1505.05245 and arXiv:2007.11150), r²SCAN put the d states of Zn and Cd 1.6 to 3.2 eV too high.", "Energies are from the valence-band top, and states are counted down to −17 eV. A shell may have gaps between its marks, so its centre is a mean and needn't be a level. Weight in a distant band can pull a mark far out, and the centre too.", "The shares of the highest filled and the lowest empty state are means over any states that are degenerate with them. Those within 0.3 eV can differ, since a flatter band nearby can outweigh that state.", "These states are calculated without spin–orbit coupling, which would split Te 5p.", "The remaining notes are on the crystal's structure and ground state.", "The gap in r²SCAN+rVV10 is typically 20 to 30% too narrow, by our tests.", "With spin–orbit coupling a gap in r²SCAN+rVV10 is usually too narrow, so it needn't be nearer the real one than the gap without."], "caution": "Some of these results are doubtful; see the notes after them.", "structure": {"cell": {"a": 7.417, "b": 14.177, "c": 7.115}, "sites": [["K", "8j", 0.182, 0.3595, 0], ["Cd", "4a", 0, 0, 0.25], ["Te", "8j", 0.2096, 0.1135, 0]], "relaxed_in": "r²SCAN+rVV10", "starting_structure": "a calculated one, made by putting other elements into a structure from the Materials Project or the Crystallography Open Database and relaxing it with the learned potential PET-OMat"}, "values": {"filled_shells": {"K 3p": {"electrons_per_atom": 6.0, "centre_eV": -13.68, "lower_mark_eV": -13.7, "upper_mark_eV": -13.6}, "Cd 4d": {"electrons_per_atom": 10.0, "centre_eV": -8.07, "lower_mark_eV": -8.6, "upper_mark_eV": -7.8}, "Te 5s": {"electrons_per_atom": 1.9, "centre_eV": -9.86, "lower_mark_eV": -10.2, "upper_mark_eV": -7.4}, "Te 5p": {"electrons_per_atom": 5.2, "centre_eV": -1.09, "lower_mark_eV": -2.9, "upper_mark_eV": -0.3}}, "shares_within_0.3_eV_of_the_valence_band_top_percent": {"Te 5p": 96, "Cd 4d": 2, "the rest": 2}, "shares_within_0.3_eV_of_the_conduction_band_bottom_percent": {"Te 5p": 27, "Te 5s": 3, "the rest": 70}, "shares_of_the_highest_filled_state_percent": {"Te 5p": 97, "Cd 4d": 2, "the rest": 1}, "shares_of_the_lowest_empty_state_percent": {"Te 5p": 32, "the rest": 68}}, "ground_state": {"method": "r²SCAN+rVV10", "program": "our DFT code", "energy_above_hull_meV_per_atom": 0, "magnetic_order": "none"}, "notes_on_the_results": {"notes": ["The highest energy at which K 3p holds most of the states is −13.60 eV, and the next band begins 3.25 eV above that.", "The rest of the states lies in shells that aren't named, such as most elements' outer s, or in no orbital, as between the atoms. At the conduction-band bottom it is so large that the named shells are a poor description. Most metals' empty p shells aren't projected on, so their neighbours' counts and shares take in part of that weight."]}, "run_times": {"this_property": ["Our DFT code, r²SCAN+rVV10 single point with density of states (10 atoms, 4×4×4 k-mesh, 9×9×9 k-mesh for the density of states): 18 s on 16 vCPUs (AMD EPYC)."]}}